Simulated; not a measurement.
{"formula": "Fe7C3", "space_group": "Pnma", "property": "relaxed structure and ground state", "method": {"name": "vdW-DF-cx", "program": "VASP 6.6.1", "in_general": "The crystal is relaxed with density functional theory in VASP, a plane-wave PAW code, using vdW-DF-cx, a nonlocal van der Waals functional, with spin. DFT starts from a learned potential's guess (PET-MAD or PET-OMat) where that lies near the starting structure, and from the starting structure too where the guess goes far. A few collinear magnetic orders are tried wherever a moment survives, and the relaxation keeps the starting symmetry unless such an order lowers it. All this is at 0 K, for perfectly ordered crystals, without zero-point energy, spin–orbit coupling or a Hubbard U. VASP gives the energies, forces and stresses, and our own optimiser moves the atoms and the cell, with the stress corrected for the finite cutoff.", "caveats": ["This functional's exchange is a GGA's, which makes a magnetic insulator's gap far too narrow, or closes it. In our test rev-vdW-DF2 gave NiCl₂ 1.0 eV, where HSE06 gave 4.2."]}, "notes": ["This functional's exchange is a GGA's, which makes a magnetic insulator's gap far too narrow, or closes it. In our test rev-vdW-DF2 gave NiCl₂ 1.0 eV, where HSE06 gave 4.2."], "structure": {"cell": {"a": 4.465, "b": 6.783, "c": 11.611}, "sites": [["Fe", "4c", 0.0775, 0.25, 0.1276], ["Fe", "4c", 0.2726, 0.25, 0.912], ["Fe", "4c", 0.2898, 0.25, 0.6993], ["Fe", "8d", 0.0604, 0.0639, 0.3084], ["Fe", "8d", 0.2492, 0.5658, 0.0158], ["C", "4c", 0.4687, 0.25, 0.0618], ["C", "8d", 0.0409, 0.027, 0.8527]], "relaxed_in": "vdW-DF-cx", "starting_structure": "a calculated one from the Materials Project", "before_relaxation": {"space_group": "Pnma", "cell": {"a": 4.517, "b": 6.857, "c": 11.762}, "sites": [["Fe", "4c", 0.077, 0.25, 0.1279], ["Fe", "4c", 0.2754, 0.25, 0.9123], ["Fe", "4c", 0.3022, 0.25, 0.6994], ["Fe", "8d", 0.058, 0.0637, 0.309], ["Fe", "8d", 0.2476, 0.5663, 0.0162], ["C", "4c", 0.4674, 0.25, 0.0613], ["C", "8d", 0.0436, 0.0261, 0.8521]]}}, "values": {"volume_Å3_per_atom": 8.79, "density_g_per_cm3": 8.06, "formation_energy_eV_per_atom": -0.036, "band_gap_eV": 0.0, "magnetic_order": "ferromagnetic", "net_spin_moment_μB_per_formula_unit": 11.52, "largest_atomic_spin_moment_μB": 1.8}, "notes_on_the_results": {"notes": ["Relaxed Fe₇C₃: space group Pnma, 40 atoms in the primitive cell, 8.79 Å³ per atom, 8.06 g/cm³", "Neighbours: Fe1 has 3 C (1 at 1.91 and 2 at 1.97 Å) and 11 Fe at 2.45 to 2.73 Å. Fe2 has 3 C (1 at 1.95 and 2 at 1.96 Å) and 12 Fe at 2.46 to 2.77 Å. Fe3 has 4 C (2 at 1.98 and 2 at 2.59 Å, the nearest two 100° apart) and 11 Fe at 2.47 to 2.65 Å. Fe4 has 3 C (1 at 1.95, 1 at 2.01 and 1 at 2.02 Å) and 11 Fe at 2.45 to 2.73 Å. Fe5 has 4 C at 1.99 to 2.42 Å and 11 Fe at 2.43 to 2.77 Å. C1 has 8 Fe (6 at 1.91 to 2.01 and 2 at 2.42 Å). C2 has 8 Fe (7 at 1.95 to 2.20 and 1 at 2.59 Å).", "Formation energy: −0.036 eV per atom, from ferromagnetic bcc Fe (space group Im-3m) and graphite (space group P6_3/mmc).", "Magnetism: undecided, since a search that included doubled cells couldn't be completed, and an order in one may lie lower. The results here are for the lowest order that was found without doubling the cell, which is ferromagnetic, with a net moment of 11.52 μB per formula unit (μ₀M = 1.527 T). The moments within atomic spheres, whose radii are about 0.4 of each atom's shortest bond and so grow with it, are Fe1 1.39, Fe2 1.53, Fe3 1.62, Fe4 1.57, Fe5 1.80, C1 −0.10, C2 −0.11 μB.", "This is the lowest state found from 39 collinear starts (two more did not converge). On the structure relaxed from parallel spins, rougher runs with fewer k-points give the states these energies in meV per Fe, by the share of pairs that are opposed: parallel, 0; none of Fe5–Fe5 at 2.43 Å, all of Fe1–Fe4 at 2.45 Å, none of Fe2–Fe5 at 2.46 Å and all of Fe2–Fe3 at 2.47 Å, +37; all of Fe5–Fe5 at 2.43 Å, none of Fe1–Fe4 at 2.45 Å, all of Fe2–Fe5 at 2.46 Å and none of Fe2–Fe3 at 2.47 Å, +48. With each relaxed and with the full k-points, the best other state lies 34 meV per Fe higher. The list leaves out further states, from +61 up.", "Band gap (vdW-DF-cx): none, so it is a metal. The density of states at the Fermi level, averaged over about 0.1 eV, is 0.78 per eV per atom. Its spin polarisation is 40%, in favour of the minority spin."]}, "run_times": {"this_calculation": ["The learned potential PET-OMat, first guess at the structure, which DFT may not use (40 atoms): 9 s on 4 vCPUs (AMD EPYC).", "VASP, vdW-DF-cx single point, 44 runs (40 atoms): from 6.5 min (12 k-points, spin-polarised, light settings) to 5.4 h (72 k-points, spin-polarised, light settings) on 32 vCPUs, summing to 79 h.", "The learned potential PET-OMat, finite-difference Hessian to precondition DFT's relaxation, 5 runs (40 atoms): 10 to 17 s each on 4 vCPUs, summing to 60 s.", "VASP, vdW-DF-cx relaxation, 4 runs (40 atoms, spin-polarised): from 91 min (140 k-points, 3 steps) to 4.4 h (60 k-points, 6 steps) on 32 vCPUs (AMD EPYC), summing to 9.3 h.", "VASP, vdW-DF-cx single point, unfinished, 2 runs (80 atoms, spin-polarised, light settings): 10 h (36 k-points) and 10 h (40 k-points) on 32 vCPUs (AMD EPYC).", "VASP, vdW-DF-cx relaxation, unfinished (40 atoms, 60 k-points, spin-polarised): 10 h on 32 vCPUs (AMD EPYC).", "VASP, vdW-DF-cx single point with band energies (40 atoms, 140 k-points, bands at 90 k-points, spin-polarised): 91 min on 32 vCPUs (AMD EPYC).", "Together these used 3848 vCPU-hours."]}}